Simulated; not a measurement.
{"material": "amorphous SiO₂/largely crystalline HfO₂ with an oxide layer of 75% Mg and 25% Zr", "family": "dipole layers between amorphous silica and largely crystalline hafnia", "design": {"dopant": "Zr", "codopant": "Mg", "share": 75}, "added_cations_1e14_per_cm2": {"Mg": 5.44, "Zr": 1.81}, "method": "Learned potentials made this structure. NEP89 quenched the two films, and PET-MAD relaxed them, and then, with every mass set to 25 u, melted the middle of the stack at 5000 K, held it at 3200 K for 4.5 ps, cooled it to 1400 K in 9 ps and then to 100 K, and relaxed it. r²SCAN at 500 eV (PAW, Γ point, dipole correction) then relaxed it for up to 12 steps, towards 0.12 eV/Å. Atoms tagged 0 stayed where the potentials put them, and those tagged 2 moved as one body. The undoped stacks' and crystalline oxides' values were calculated beforehand in the DFT code, with the same PAW files. A threshold shift is the vacuum step of a blank, which is the same stack with a layer of HfO₂, less this stack's.", "check_against_measurements": "This method missed its check: for six elements, differences between mean shifts were 0.32 V off, where 0.25 was allowed and predicting no change gives 0.44. That supports a large change's direction, and not its size. The other quantities are unchecked. No measured shift was compared for Zr.", "limits": "There is no silicon channel, gate metal or fixed charge, and the layer was put at the interface by hand. The potentials have no explicit long-range electrostatics. PET-MAD's energies favour large dipoles more than r²SCAN's do, so it probably exaggerates differences between layers. The slab's free faces can set its gap. The melt's height is fixed by an assumed volume for each oxide, which the added thickness mostly repeats.", "note": "This is one small glass. Its step scatters from glass to glass by 0.6 to 1.2 V, depending on the layer, so only the mean of many is a prediction. A state's shares are as the DFT code divides it among the atoms, and another division would give other shares.", "zero_of_the_shifts": "The blank only adds HfO₂ to HfO₂, which should shift nothing, yet its vacuum step lies 0.26 ± 0.05 V from that of the stack with no layer, for an unknown cause. So the zero of these shifts is unsure by about that much, and those from the blank were mostly more negative than the measured ones. This layer's mean shift is negative from the blank and positive from the stack with no layer, so the calculation doesn't show which way it moves a threshold.", "threshold_shift_of_all_cells_V": {"mean": -0.155, "standard_error": 0.074, "cells": 128, "mean_from_the_stack_with_no_layer": 0.11}, "r2SCAN": {"vacuum_step_hafnia_less_silica_eV": -0.98, "slab_gap_eV": 4.291, "highest_filled_state_shares": {"Si": 0.0, "O": 0.95, "Hf": 0.04, "Mg": 0.0, "Zr": 0.0}, "lowest_empty_state_shares": {"Si": 0.33, "O": 0.58, "Hf": 0.04, "Mg": 0.04, "Zr": 0.01}, "threshold_shift_V": 0.018, "largest_force_left_eV_per_angstrom": 0.035, "dopants": {"Mg": {"effective_coordination_number": 4.15, "oxygen_bond_angstrom": 2.008, "share_of_its_oxygens_on_Si": 0.41, "share_of_its_oxygens_on_Hf": 0.68}, "Zr": {"effective_coordination_number": 4.75, "oxygen_bond_angstrom": 2.04, "share_of_its_oxygens_on_Si": 0.55, "share_of_its_oxygens_on_Hf": 0.55}}, "Si_O_Si_bridges": 39, "oxygens_on_one_Si": 17, "O_O_bonds": 0}, "structure_from_the_learned_potentials": {"cell_angstrom": [10.5, 10.5, 28.0], "elements": "Si O Si O O Si Si O Si O O O O Si O Si O O O O Si O Si O O Si Si Si O O O O Si O O Si O O O Si O O O Si O Si O O O O O O O Si Si O O O O O O O Si Si Si O Si O O Si O O Hf Hf Hf Hf Hf O O O Hf Hf O Hf Hf O O O O O O Hf O O O O O O Hf Hf O Hf O O O O O O Hf O O O Hf O Hf O Hf Hf O O O O O Hf O Hf O O O O O Hf Hf O Hf Hf O O O O O O O O O O O O O O Mg O Mg Mg Zr O O Mg O Mg Mg Zr", "tags": "111100101001000000000101111000010101001010100010101100110001111111110011222122222111221121121212111112121112121222121121221212121221122121112122111111111111111111", "positions_angstrom": [[6.814, 4.735, 8.926], [10.322, 2.652, 11.189], [8.501, 9.648, 15.418], [10.167, 0.118, 12.091], [0.617, 8.298, 5.607], [5.634, 7.336, 8.287], [3.568, 4.911, 9.782], [6.863, 6.361, 8.737], [9.144, 9.481, 12.594], [8.092, 10.269, 7.683], [0.619, 5.64, 5.742], [4.89, 7.756, 9.644], [3.835, 1.949, 5.116], [0.667, 4.243, 6.572], [4.625, 6.351, 7.461], [8.202, 0.136, 6.088], [4.425, 3.103, 7.358], [7.179, 9.641, 5.277], [0.771, 4.534, 8.171], [8.822, 2.155, 8.317], [4.677, 1.736, 8.196], [5.09, 4.645, 9.463], [8.435, 2.931, 6.95], [3.01, 9.58, 9.615], [2.556, 4.679, 14.665], [3.759, 7.875, 13.564], [0.596, 1.228, 11.361], [1.352, 7.004, 6.203], [7.817, 1.752, 5.966], [5.42, 7.312, 5.115], [9.778, 3.491, 6.25], [0.876, 8.365, 9.92], [3.579, 0.453, 5.759], [5.738, 1.56, 11.948], [2.006, 3.444, 6.14], [4.139, 8.86, 10.566], [9.753, 10.49, 5.608], [1.272, 7.04, 7.836], [4.045, 9.851, 16.875], [5.799, 8.831, 5.681], [2.087, 1.412, 12.023], [2.869, 7.014, 5.654], [7.648, 0.596, 15.4], [7.788, 0.97, 8.731], [6.238, 1.427, 8.52], [0.658, 9.84, 6.104], [7.565, 4.076, 10.121], [2.009, 0.063, 5.55], [0.176, 6.008, 10.398], [0.725, 9.852, 7.713], [7.763, 0.594, 10.304], [9.495, 9.381, 14.192], [3.978, 0.544, 7.337], [3.627, 3.347, 5.962], [10.065, 6.523, 11.927], [0.856, 0.604, 9.873], [5.976, 8.555, 7.274], [4.214, 4.76, 5.363], [7.401, 4.099, 7.473], [2.592, 7.888, 14.752], [9.089, 5.326, 12.37], [4.0, 1.764, 9.633], [3.962, 4.752, 13.855], [1.216, 6.858, 9.419], [6.588, 0.277, 11.439], [2.741, 6.273, 9.762], [1.406, 9.746, 9.219], [5.148, 4.256, 14.826], [4.566, 9.791, 5.198], [4.319, 6.324, 5.858], [5.383, 9.825, 10.916], [3.494, 8.266, 11.965], [6.913, 4.455, 21.353], [9.5, 2.702, 22.452], [4.25, 9.704, 22.444], [7.876, 4.364, 17.527], [9.502, 9.701, 22.449], [8.353, 0.955, 22.877], [5.504, 6.203, 20.869], [2.782, 6.204, 21.064], [1.666, 4.455, 21.356], [5.332, 6.327, 18.68], [4.483, 6.806, 16.744], [0.076, 2.709, 18.703], [9.499, 6.2, 22.451], [5.544, 4.458, 22.828], [9.551, 7.771, 18.442], [1.44, 4.409, 19.184], [0.293, 7.957, 22.818], [3.85, 2.567, 17.188], [6.571, 2.613, 17.097], [1.666, 7.955, 21.348], [1.527, 9.688, 17.22], [8.352, 4.455, 22.88], [4.23, 4.634, 18.627], [0.293, 4.45, 22.826], [9.514, 4.731, 18.599], [1.428, 0.948, 19.218], [2.888, 8.018, 17.227], [2.657, 0.994, 17.596], [6.569, 9.872, 17.395], [6.915, 7.95, 21.35], [4.925, 8.847, 14.063], [2.779, 2.707, 21.068], [6.665, 1.067, 19.242], [4.101, 0.92, 19.053], [6.938, 6.231, 17.391], [0.255, 2.697, 20.87], [5.177, 2.765, 18.701], [8.034, 6.201, 21.058], [6.606, 8.029, 19.258], [5.5, 2.713, 20.868], [6.916, 0.955, 21.35], [2.779, 9.705, 21.056], [0.091, 9.57, 18.65], [5.542, 0.956, 22.817], [7.95, 0.983, 17.65], [5.232, 9.724, 18.854], [8.353, 7.948, 22.877], [9.064, 2.657, 17.282], [8.029, 2.706, 21.063], [3.103, 7.958, 22.875], [9.457, 0.807, 18.961], [4.25, 2.706, 22.454], [1.489, 7.972, 19.181], [1.664, 0.954, 21.35], [9.204, 9.822, 16.894], [3.103, 0.953, 22.875], [1.667, 6.316, 17.064], [0.252, 9.706, 20.864], [5.544, 7.955, 22.821], [6.544, 2.736, 14.883], [3.821, 2.223, 11.504], [3.102, 4.458, 22.885], [4.251, 6.205, 22.454], [0.368, 6.227, 18.743], [5.502, 9.7, 20.861], [7.386, 8.469, 15.505], [7.874, 3.041, 13.476], [6.686, 4.329, 19.179], [0.259, 6.2, 20.871], [1.341, 2.548, 17.204], [0.293, 0.95, 22.824], [8.026, 9.702, 21.068], [4.029, 3.947, 12.476], [7.454, 4.573, 15.56], [10.058, 5.528, 15.367], [4.058, 8.033, 18.885], [7.57, 9.982, 12.504], [2.625, 3.77, 10.317], [0.618, 3.927, 9.936], [4.373, 6.337, 13.592], [2.647, 4.177, 17.467], [8.488, 3.485, 11.66], [1.242, 6.178, 14.829], [9.343, 8.007, 11.915], [0.844, 6.585, 12.906], [8.813, 4.677, 14.199], [5.171, 1.275, 14.788], [7.766, 8.044, 17.6], [5.953, 6.016, 15.618], [5.62, 10.02, 15.473]]}, "structure_after_r2SCAN": {"cell_angstrom": [10.5, 10.5, 28.0], "elements": "Si O Si O O Si Si O Si O O O O Si O Si O O O O Si O Si O O Si Si Si O O O O Si O O Si O O O Si O O O Si O Si O O O O O O O Si Si O O O O O O O Si Si Si O Si O O Si O O Hf Hf Hf Hf Hf O O O Hf Hf O Hf Hf O O O O O O Hf O O O O O O Hf Hf O Hf O O O O O O Hf O O O Hf O Hf O Hf Hf O O O O O Hf O Hf O O O O O Hf Hf O Hf Hf O O O O O O O O O O O O O O Mg O Mg Mg Zr O O Mg O Mg Mg Zr", "tags": "111100101001000000000101111000010101001010100010101100110001111111110011222122222111221121121212111112121112121222121121221212121221122121112122111111111111111111", "positions_angstrom": [[6.843, 4.743, 8.927], [10.421, 2.72, 11.151], [8.786, 9.905, 15.268], [10.227, 0.166, 11.878], [0.617, 8.298, 5.607], [5.634, 7.336, 8.287], [3.629, 4.953, 9.796], [6.863, 6.361, 8.737], [9.247, 9.561, 12.493], [8.092, 10.269, 7.683], [0.619, 5.64, 5.742], [4.93, 7.774, 9.653], [3.835, 1.949, 5.116], [0.667, 4.243, 6.572], [4.625, 6.351, 7.461], [8.202, 0.136, 6.088], [4.425, 3.103, 7.358], [7.179, 9.641, 5.277], [0.771, 4.534, 8.171], [8.822, 2.155, 8.317], [4.677, 1.736, 8.196], [5.138, 4.637, 9.468], [8.435, 2.931, 6.95], [3.107, 9.618, 9.502], [2.746, 4.858, 14.628], [3.902, 8.051, 13.474], [0.702, 1.302, 11.28], [1.352, 7.004, 6.203], [7.817, 1.752, 5.966], [5.42, 7.312, 5.115], [9.778, 3.491, 6.25], [0.979, 8.453, 9.921], [3.579, 0.453, 5.759], [5.809, 1.614, 11.908], [2.006, 3.444, 6.14], [4.214, 8.951, 10.505], [9.753, 10.49, 5.608], [1.272, 7.04, 7.836], [4.358, 10.072, 16.714], [5.799, 8.831, 5.681], [2.157, 1.472, 12.022], [2.869, 7.014, 5.654], [7.948, 0.842, 15.238], [7.788, 0.97, 8.731], [6.238, 1.427, 8.52], [0.658, 9.84, 6.104], [7.625, 4.116, 10.116], [2.009, 0.063, 5.55], [0.263, 6.093, 10.375], [0.725, 9.852, 7.713], [7.827, 0.615, 10.294], [9.758, 9.551, 14.049], [3.978, 0.544, 7.337], [3.627, 3.347, 5.962], [10.172, 6.619, 11.888], [1.036, 0.726, 9.788], [5.976, 8.555, 7.274], [4.214, 4.76, 5.363], [7.401, 4.099, 7.473], [2.765, 8.082, 14.669], [9.247, 5.386, 12.319], [4.014, 1.771, 9.641], [4.112, 4.925, 13.746], [1.298, 6.946, 9.418], [6.661, 0.325, 11.426], [2.806, 6.317, 9.752], [1.496, 9.817, 9.175], [5.351, 4.473, 14.665], [4.566, 9.791, 5.198], [4.319, 6.324, 5.858], [5.491, 9.87, 10.849], [3.533, 8.465, 11.914], [7.274, 4.747, 21.158], [9.861, 2.994, 22.257], [4.611, 9.996, 22.249], [8.22, 4.648, 17.323], [9.863, 9.994, 22.254], [8.714, 1.247, 22.682], [5.864, 6.495, 20.674], [3.143, 6.496, 20.869], [2.027, 4.747, 21.16], [5.669, 6.602, 18.498], [4.777, 7.05, 16.572], [0.42, 2.998, 18.502], [9.86, 6.493, 22.256], [5.905, 4.75, 22.633], [9.886, 8.051, 18.27], [1.787, 4.692, 18.989], [0.654, 8.249, 22.623], [4.201, 2.852, 17.006], [6.902, 2.871, 16.923], [2.027, 8.247, 21.153], [1.845, 9.972, 17.036], [8.713, 4.747, 22.684], [4.584, 4.908, 18.455], [0.654, 4.742, 22.63], [9.845, 5.004, 18.425], [1.782, 1.245, 19.02], [3.181, 8.28, 17.078], [3.002, 1.274, 17.399], [6.88, 10.154, 17.218], [7.276, 8.242, 21.154], [5.123, 8.97, 13.949], [3.14, 2.999, 20.873], [7.017, 1.354, 19.056], [4.443, 1.194, 18.854], [7.261, 6.508, 17.193], [0.616, 2.989, 20.674], [5.524, 3.038, 18.528], [8.395, 6.493, 20.863], [6.949, 8.312, 19.066], [5.861, 3.005, 20.673], [7.277, 1.247, 21.155], [3.14, 9.997, 20.861], [0.428, 9.853, 18.466], [5.903, 1.248, 22.622], [8.286, 1.259, 17.469], [5.553, 9.984, 18.674], [8.714, 8.24, 22.682], [9.396, 2.935, 17.094], [8.39, 2.998, 20.868], [3.464, 8.25, 22.68], [9.806, 1.089, 18.764], [4.611, 2.998, 22.259], [1.836, 8.251, 18.98], [2.025, 1.246, 21.155], [9.513, 10.074, 16.725], [3.464, 1.245, 22.68], [1.952, 6.58, 16.902], [0.613, 9.998, 20.669], [5.904, 8.247, 22.626], [6.73, 2.934, 14.783], [3.885, 2.286, 11.494], [3.463, 4.75, 22.69], [4.612, 6.497, 22.259], [0.682, 6.495, 18.578], [5.863, 9.992, 20.666], [7.663, 8.732, 15.346], [8.109, 3.114, 13.421], [7.049, 4.603, 18.98], [0.62, 6.492, 20.676], [1.677, 2.821, 17.008], [0.654, 1.242, 22.628], [8.387, 9.994, 20.872], [4.11, 4.055, 12.401], [7.666, 4.808, 15.372], [10.277, 5.634, 15.38], [4.395, 8.289, 18.72], [7.66, 10.052, 12.502], [2.682, 3.808, 10.304], [0.703, 4.011, 9.94], [4.45, 6.497, 13.398], [2.996, 4.451, 17.279], [8.618, 3.558, 11.607], [1.425, 6.356, 14.78], [9.391, 8.069, 11.852], [0.953, 6.734, 12.859], [9.112, 4.72, 14.133], [5.403, 1.434, 14.672], [8.097, 8.305, 17.43], [6.213, 6.227, 15.45], [5.912, 10.178, 15.303]]}, "run_times": ["melt and quench of 2 cells with the learned potential PET-MAD, 64 runs (162 atoms): 2,016 to 4,498 s each on 4 vCPUs (AMD EPYC, Intel Xeon).", "r²SCAN relaxation, 128 runs (162 atoms): 100 to 1,011 s each on 16 vCPUs (AMD EPYC, Intel Xeon).", "HSE06 single point, 4 runs (162 atoms): 415 to 846 s each on 16 vCPUs (AMD EPYC, Intel Xeon)."]}